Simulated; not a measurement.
{"material": "amorphous SiO₂/largely crystalline HfO₂ with an oxide layer of 50% Mo and 50% Yb", "family": "dipole layers between amorphous silica and largely crystalline hafnia", "design": {"dopant": "Yb", "codopant": "Mo", "share": 50}, "added_cations_1e14_per_cm2": {"Mo": 3.63, "Yb": 3.63}, "method": "Learned potentials made this structure. NEP89 quenched the two films, and PET-MAD relaxed them, and then, with every mass set to 25 u, melted the middle of the stack at 5000 K, held it at 3200 K for 4.5 ps, cooled it to 1400 K in 9 ps and then to 100 K, and relaxed it. r²SCAN in VASP at 420 eV (PAW, Γ point, dipole correction) then relaxed it for up to 12 steps, towards 0.12 eV/Å. Atoms tagged 0 stayed where the potentials put them, and those tagged 2 moved as one body. A threshold shift is the vacuum step of a blank, which is the same stack with a layer of HfO₂, less this stack's. The learned potential is poor for open 4f shells, so it melted Lu in place of Yb, and only the DFT relaxation tells the two apart. There Yb is trivalent, with its 4f electrons held in the core, so their levels are left out of the gap. Our DFT code has no PAW file of Eu, Gd or Yb with 4f in the core, so VASP calculated these cells. The undoped ones are our DFT code's.", "check_against_measurements": "This method missed its check: for six elements, differences between mean shifts were 0.32 V off, where 0.25 was allowed and predicting no change gives 0.44. That supports a large change's direction, and not its size. The other quantities are unchecked. No measured shift was compared for Mo. No measured shift was compared for Yb.", "limits": "There is no silicon channel, gate metal or fixed charge, and the layer was put at the interface by hand. The potentials have no explicit long-range electrostatics. PET-MAD's energies favour large dipoles more than r²SCAN's do, so it probably exaggerates differences between layers. The slab's free faces can set its gap. The melt's height is fixed by an assumed volume for each oxide, which the added thickness mostly repeats.", "note": "This is one small glass. Its step scatters from glass to glass by 0.6 to 1.2 V, depending on the layer, so only the mean of many is a prediction. A state's shares are of its weight inside VASP's PAW spheres, and another division would give other shares.", "zero_of_the_shifts": "The blank only adds HfO₂ to HfO₂, which should shift nothing, yet its vacuum step lies 0.26 ± 0.05 V from that of the stack with no layer, for an unknown cause. So the zero of these shifts is unsure by about that much, and those from the blank were mostly more negative than the measured ones. This layer's mean shift is negative from the blank and positive from the stack with no layer, so the calculation doesn't show which way it moves a threshold.", "threshold_shift_of_all_cells_V": {"mean": -0.118, "standard_error": 0.078, "cells": 128, "mean_from_the_stack_with_no_layer": 0.147}, "r2SCAN": {"vacuum_step_hafnia_less_silica_eV": -1.256, "slab_gap_eV": 2.937, "highest_filled_state_shares": {"O": 0.86, "Si": 0.0, "Hf": 0.06, "Mo": 0.03, "Yb": 0.05}, "lowest_empty_state_shares": {"O": 0.25, "Si": 0.0, "Hf": 0.05, "Mo": 0.67, "Yb": 0.03}, "threshold_shift_V": -0.361, "largest_force_left_eV_per_angstrom": 0.402, "dopants": {"Mo": {"effective_coordination_number": 3.84, "oxygen_bond_angstrom": 1.787, "share_of_its_oxygens_on_Si": 0.0, "share_of_its_oxygens_on_Hf": 0.4}, "Yb": {"effective_coordination_number": 4.4, "oxygen_bond_angstrom": 2.146, "share_of_its_oxygens_on_Si": 0.53, "share_of_its_oxygens_on_Hf": 0.26}}, "Si_O_Si_bridges": 41, "oxygens_on_one_Si": 14, "O_O_bonds": 0}, "structure_from_the_learned_potentials": {"cell_angstrom": [10.5, 10.5, 30.0], "elements": "O O O O Si O Si O O O O O Si O O Si Si Si O Si Si O O O Si O Si O O Si O O O Si O O O O O Si Si O O Si O O O O O Si Si O O O O O O Si Si O Si O O O Si Si O O Si O O Si O O Hf Hf O O O O O O O O O Hf Hf O Hf O Hf Hf Hf Hf O O Hf O Hf O O O O O O O O Hf Hf O Hf Hf Hf O O O Hf O O O O O O Hf O Hf O O O O O O Hf Hf O O O Hf O O O O Hf Hf Mo O O O Mo O O O O O Mo O O O O O O O Yb O Yb Yb Mo O Yb O", "tags": "10110000110111101011100100001110110111110001000101110100000011100101001011211212112221121211122221221211121222221122222121121111121221211112221211111111111111111111111111", "positions_angstrom": [[2.433, 9.628, 12.206], [8.443, 6.073, 7.833], [0.702, 2.725, 13.434], [5.101, 10.291, 12.032], [9.724, 2.888, 8.314], [2.887, 0.908, 8.018], [4.263, 3.494, 6.986], [10.034, 6.24, 5.823], [0.87, 9.302, 10.064], [2.788, 0.766, 10.369], [4.219, 4.968, 6.319], [9.549, 6.308, 10.251], [3.688, 1.649, 9.235], [4.489, 6.084, 10.527], [10.076, 5.174, 13.493], [7.697, 0.242, 5.844], [10.432, 3.846, 12.643], [8.454, 5.959, 6.199], [7.086, 4.806, 9.799], [0.324, 5.297, 10.053], [6.101, 5.826, 10.763], [3.634, 6.554, 8.181], [2.22, 6.694, 6.017], [7.297, 1.378, 11.439], [1.938, 1.7, 6.932], [7.77, 4.581, 5.609], [6.352, 8.117, 6.103], [4.83, 7.526, 5.959], [7.02, 7.095, 10.173], [6.046, 0.44, 10.851], [8.977, 3.172, 12.033], [3.028, 2.708, 6.23], [8.92, 8.806, 8.999], [8.118, 6.082, 9.432], [8.655, 2.882, 7.126], [9.174, 1.985, 9.568], [3.25, 8.399, 10.028], [2.883, 3.184, 15.028], [0.678, 4.316, 11.285], [8.926, 1.706, 11.157], [7.491, 9.409, 8.487], [9.236, 10.458, 5.4], [0.541, 7.594, 7.917], [2.371, 9.669, 10.57], [6.641, 9.567, 5.371], [3.904, 3.24, 8.578], [10.012, 4.357, 8.949], [6.706, 9.882, 9.828], [6.643, 8.289, 7.686], [3.252, 6.775, 9.713], [8.445, 3.703, 16.448], [4.054, 8.67, 14.078], [7.672, 0.173, 7.478], [5.971, 6.759, 15.79], [0.144, 10.117, 7.685], [0.609, 8.67, 5.516], [5.844, 3.1, 6.815], [0.024, 8.908, 8.766], [0.727, 7.261, 6.317], [7.322, 1.73, 5.291], [7.368, 7.492, 16.228], [10.006, 0.751, 11.8], [1.76, 6.09, 9.89], [1.306, 0.767, 5.76], [0.179, 10.134, 6.055], [3.862, 9.946, 13.129], [0.671, 2.4, 7.733], [8.581, 2.147, 16.992], [3.73, 6.478, 6.584], [7.495, 7.1, 5.557], [5.157, 1.406, 9.86], [7.357, 3.101, 6.198], [10.273, 6.941, 18.769], [10.256, 8.942, 21.137], [7.407, 7.202, 24.28], [0.83, 3.863, 20.487], [10.194, 5.483, 21.017], [8.555, 1.952, 24.708], [5.196, 6.592, 18.899], [8.881, 3.703, 22.895], [9.762, 3.711, 19.121], [7.744, 2.361, 20.628], [3.304, 5.448, 24.706], [0.907, 3.699, 22.703], [0.868, 8.951, 24.661], [8.897, 1.842, 19.078], [5.739, 5.372, 17.264], [8.556, 8.95, 24.709], [6.415, 3.788, 20.66], [6.156, 3.704, 22.696], [0.695, 7.268, 20.474], [0.742, 0.106, 20.526], [6.177, 7.233, 20.554], [7.407, 3.702, 24.282], [3.31, 8.955, 24.705], [6.114, 8.953, 24.65], [4.746, 8.954, 23.175], [8.066, 8.958, 12.914], [9.998, 8.952, 23.186], [3.31, 1.952, 24.704], [2.209, 0.021, 17.268], [3.626, 3.702, 22.887], [1.217, 7.626, 14.988], [7.478, 5.522, 20.218], [0.69, 2.76, 16.582], [3.631, 7.203, 22.895], [5.188, 3.791, 19.02], [4.746, 1.954, 23.175], [7.41, 0.201, 24.282], [0.866, 1.954, 24.663], [9.998, 1.953, 23.187], [2.16, 3.701, 24.285], [6.215, 10.417, 20.468], [7.595, 6.795, 17.663], [8.879, 7.205, 22.89], [6.11, 5.453, 24.652], [2.16, 7.202, 24.286], [6.157, 7.201, 22.694], [0.909, 7.205, 22.701], [4.952, 5.406, 21.108], [3.63, 0.205, 22.888], [5.325, 2.513, 13.444], [8.686, 7.414, 15.222], [2.165, 0.202, 24.287], [7.314, 9.127, 16.173], [3.6, 5.256, 19.384], [3.282, 0.781, 13.867], [10.494, 2.016, 20.971], [5.142, 1.888, 20.963], [0.862, 5.456, 24.654], [2.266, 6.084, 20.521], [8.552, 5.455, 24.705], [4.744, 5.452, 23.177], [3.894, 2.058, 19.336], [6.114, 1.955, 24.649], [4.923, 8.893, 21.026], [2.829, 3.444, 20.305], [8.932, 5.548, 18.732], [5.357, 3.755, 15.859], [8.883, 0.202, 22.896], [0.908, 0.201, 22.706], [6.158, 0.201, 22.696], [10.444, 6.179, 15.135], [9.994, 5.455, 23.181], [8.519, 9.496, 14.439], [7.93, 3.757, 14.951], [7.425, 4.229, 17.658], [10.226, 9.95, 14.453], [1.982, 3.805, 16.827], [3.734, 5.403, 17.255], [10.071, 0.312, 19.0], [3.549, 8.266, 17.369], [4.682, 0.044, 18.829], [2.472, 0.771, 19.84], [4.477, 2.433, 15.004], [5.01, 1.041, 16.017], [3.272, 2.646, 17.512], [1.621, 4.534, 18.494], [9.552, 4.943, 16.658], [6.313, 5.318, 12.26], [1.699, 5.29, 15.713], [7.342, 8.801, 20.282], [3.191, 7.291, 15.467], [7.746, 0.581, 14.623], [7.09, 3.614, 13.079], [6.932, 0.659, 16.698], [3.061, 9.622, 18.391], [1.882, 8.838, 19.606], [1.048, 0.715, 13.288], [7.181, 0.678, 18.79]]}, "structure_after_r2SCAN": {"cell_angstrom": [10.5, 10.5, 30.0], "elements": "O O O O Si O Si O O O O O Si O O Si Si Si O Si Si O O O Si O Si O O Si O O O Si O O O O O Si Si O O Si O O O O O Si Si O O O O O O Si Si O Si O O O Si Si O O Si O O Si O O Hf Hf O O O O O O O O O Hf Hf O Hf O Hf Hf Hf Hf O O Hf O Hf O O O O O O O O Hf Hf O Hf Hf Hf O O O Hf O O O O O O Hf O Hf O O O O O O Hf Hf O O O Hf O O O O Hf Hf Mo O O O Mo O O O O O Mo O O O O O O O Yb O Yb Yb Mo O Yb O", "tags": "10110000110111101011100100001110110111110001000101110100000011100101001011211212112221121211122221221211121222221122222121121111121221211112221211111111111111111111111111", "positions_angstrom": [[2.41, 9.656, 12.174], [8.443, 6.073, 7.833], [0.569, 2.76, 13.407], [5.092, 10.333, 11.997], [9.724, 2.888, 8.314], [2.887, 0.908, 8.018], [4.263, 3.494, 6.986], [10.034, 6.24, 5.823], [0.86, 9.316, 10.06], [2.767, 0.816, 10.366], [4.219, 4.968, 6.319], [9.554, 6.308, 10.246], [3.682, 1.663, 9.228], [4.482, 6.176, 10.529], [9.996, 5.264, 13.293], [7.697, 0.242, 5.844], [10.386, 3.885, 12.549], [8.454, 5.959, 6.199], [7.068, 4.845, 9.856], [0.34, 5.313, 10.031], [6.089, 5.938, 10.765], [3.634, 6.554, 8.181], [2.22, 6.694, 6.017], [7.284, 1.428, 11.385], [1.938, 1.7, 6.932], [7.77, 4.581, 5.609], [6.352, 8.117, 6.103], [4.83, 7.526, 5.959], [7.038, 7.152, 10.136], [6.046, 0.459, 10.821], [8.973, 3.215, 11.882], [3.028, 2.708, 6.23], [8.92, 8.8, 8.988], [8.121, 6.096, 9.432], [8.655, 2.882, 7.126], [9.17, 1.946, 9.517], [3.248, 8.463, 9.981], [2.758, 3.318, 14.721], [0.733, 4.304, 11.229], [8.919, 1.716, 11.102], [7.491, 9.409, 8.487], [9.236, 10.458, 5.4], [0.541, 7.594, 7.917], [2.354, 9.712, 10.546], [6.641, 9.567, 5.371], [3.904, 3.24, 8.578], [10.012, 4.357, 8.949], [6.708, 9.892, 9.818], [6.643, 8.289, 7.686], [3.244, 6.835, 9.697], [8.35, 3.816, 16.176], [4.031, 8.766, 14.027], [7.672, 0.173, 7.478], [5.831, 6.846, 15.476], [0.144, 10.117, 7.685], [0.609, 8.67, 5.516], [5.844, 3.1, 6.815], [0.024, 8.908, 8.766], [0.727, 7.261, 6.317], [7.322, 1.73, 5.291], [7.217, 7.6, 15.892], [9.99, 0.764, 11.762], [1.758, 6.144, 9.889], [1.306, 0.767, 5.76], [0.179, 10.134, 6.055], [3.837, 10.02, 13.067], [0.671, 2.4, 7.733], [8.477, 2.27, 16.731], [3.73, 6.478, 6.584], [7.495, 7.1, 5.557], [5.156, 1.401, 9.815], [7.357, 3.101, 6.198], [10.099, 7.125, 18.421], [10.081, 9.117, 20.784], [7.245, 7.378, 23.906], [0.662, 3.977, 20.136], [10.125, 5.645, 20.641], [8.393, 2.129, 24.334], [5.09, 6.737, 18.538], [8.719, 3.88, 22.521], [9.613, 3.859, 18.791], [7.571, 2.567, 20.306], [3.143, 5.625, 24.332], [0.746, 3.876, 22.328], [0.706, 9.128, 24.287], [8.739, 1.996, 18.798], [5.622, 5.484, 16.945], [8.394, 9.127, 24.334], [6.256, 3.987, 20.307], [5.994, 3.881, 22.321], [0.542, 7.475, 20.103], [0.577, 0.264, 20.163], [6.009, 7.411, 20.2], [7.246, 3.879, 23.908], [3.149, 9.132, 24.33], [5.953, 9.13, 24.275], [4.585, 9.131, 22.801], [8.046, 9.119, 12.587], [9.837, 9.129, 22.812], [3.148, 2.129, 24.33], [2.077, 0.206, 16.858], [3.465, 3.879, 22.513], [1.132, 7.726, 14.815], [7.339, 5.704, 19.9], [0.557, 2.836, 16.335], [3.469, 7.379, 22.521], [5.044, 3.965, 18.668], [4.584, 2.131, 22.8], [7.248, 0.378, 23.907], [0.704, 2.13, 24.289], [9.836, 2.13, 22.813], [1.998, 3.877, 23.911], [6.03, 10.586, 20.125], [7.479, 6.911, 17.326], [8.718, 7.382, 22.516], [5.948, 5.63, 24.278], [1.998, 7.379, 23.912], [5.995, 7.377, 22.319], [0.747, 7.382, 22.327], [4.792, 5.582, 20.745], [3.468, 0.382, 22.514], [5.165, 2.644, 13.139], [8.543, 7.526, 14.893], [2.003, 0.378, 23.912], [7.14, 9.229, 15.838], [3.448, 5.467, 19.021], [3.238, 0.881, 13.743], [10.299, 2.171, 20.621], [4.967, 2.08, 20.627], [0.701, 5.633, 24.279], [2.237, 6.527, 20.041], [8.391, 5.632, 24.33], [4.582, 5.628, 22.803], [3.739, 2.26, 19.014], [5.952, 2.132, 24.274], [4.746, 9.059, 20.663], [2.674, 3.681, 19.957], [8.798, 5.706, 18.425], [5.252, 3.934, 15.528], [8.721, 0.379, 22.521], [0.747, 0.378, 22.332], [5.996, 0.378, 22.321], [10.314, 6.33, 14.891], [9.832, 5.632, 22.806], [8.419, 9.596, 14.157], [7.852, 3.805, 14.677], [7.311, 4.354, 17.368], [10.13, 9.988, 14.336], [1.828, 3.924, 16.523], [3.596, 5.58, 16.904], [9.89, 0.459, 18.666], [3.369, 8.411, 17.147], [4.504, 0.261, 18.525], [2.258, 1.029, 19.436], [4.361, 2.581, 14.725], [4.95, 1.228, 15.767], [3.167, 2.816, 17.178], [1.458, 4.702, 18.168], [9.435, 5.077, 16.369], [6.275, 5.462, 12.271], [1.548, 5.363, 15.382], [7.159, 8.98, 19.96], [3.111, 7.31, 15.29], [7.654, 0.694, 14.33], [7.021, 3.646, 12.819], [6.853, 0.77, 16.394], [2.885, 9.843, 18.051], [1.647, 9.106, 19.25], [1.004, 0.767, 13.264], [7.039, 0.836, 18.5]]}, "run_times": ["melt and quench of 2 cells with the learned potential PET-MAD, 64 runs (170 atoms): 2,215 to 4,688 s each on 4 vCPUs (AMD EPYC, Intel Xeon).", "r²SCAN relaxation in VASP, 128 runs (170 atoms): 1,305 to 7,396 s each on 16 vCPUs (AMD EPYC, Intel Xeon).", "HSE06 single point in VASP, 4 runs (170 atoms): 1,923 to 3,424 s each on 16 vCPUs (AMD EPYC, Intel Xeon)."]}